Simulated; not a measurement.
{"formula": "Na3Cd2PtO6", "space_group": "C2/m", "property": "magnetic ground state among collinear orders", "method": {"name": "r²SCAN", "program": "dft", "known_error": "On oxides and halides that come out as metals without a U in our tests, it told rightly whether a magnet has a net moment or is an antiferromagnet in 25 of 44, and gave moments to 32 of 38 that have no magnetic order. Its competing phases and elements may have used any of our builds. Put on one zero, their energies agreed within 0.13 meV per atom in nine of ten, but about one magnetic run in fifty ended in another state."}, "notes": ["The moments are spins alone, and a site's is that within a sphere whose radius is about 0.4 of its atom's shortest bond.", "A label such as O1 counts that element's sites, in the structure's order.", "The values with spin–orbit coupling rest on a further run, with no atom moved and the spins started along c. All the others leave it out.", "Without a U, r²SCAN can turn an insulating oxide or halide with moments into a metal.", "r²SCAN can give a metal moments that are too large, or that the real one lacks, and can choose the wrong order."], "caution": "Some of these results are doubtful; see the notes after them.", "values": {"magnetic_order": "ferromagnetic", "kind_of_order_is_decided_in_this_method": false, "net_moment_μB_per_formula_unit": 1.0, "magnetisation_T": 0.079, "site_moments_μB": {"Pt": 0.3, "O1": 0.13, "O2": 0.08}, "spin_polarisation_at_fermi_level_percent": -96, "whole_band_gap_of_the_insulating_spin_eV": 2.65, "with_spin_orbit": {"sizes_of_spin_moments_μB": {"Pt": 0.22}, "net_spin_moment_μB_per_formula_unit": 0.74}, "without_it_on_the_same_k_points": {"sizes_of_spin_moments_μB": {"Pt": 0.3}, "net_spin_moment_μB_per_formula_unit": 1.0}, "list_of_orders": [{"order": "parallel spins", "energy_meV_per_magnetic_atom": 0}, {"order": "spins opposed in all of the Pt–Pt pairs at 5.64 Å and none at 5.68 Å", "energy_meV_per_magnetic_atom": 1.0}, {"order": "spins opposed in all of the Pt–Pt pairs at 5.64 Å and 2/3 at 5.68 Å (0.2 μB on Pt)", "energy_meV_per_magnetic_atom": 22}, {"order": "spins opposed in none of the Pt–Pt pairs at 5.64 Å and 2/3 at 5.68 Å (0.2 μB on Pt)", "energy_meV_per_magnetic_atom": 25}]}, "structure": {"cell": {"a": 5.688, "b": 9.822, "c": 5.637, "beta": 110.27}, "sites": [["Na", "2a", 0, 0, 0], ["Na", "4g", 0, 0.333, 0], ["Cd", "4h", 0, 0.1676, 0.5], ["Pt", "2d", 0, 0.5, 0.5], ["O", "4i", 0.2783, 0, 0.7083], ["O", "8j", 0.2189, 0.3528, 0.7175]], "relaxed_in": "r²SCAN", "starting_structure": "a calculated one from the Alexandria database"}, "ground_state": {"method": "r²SCAN", "program": "dft", "energy_above_hull_meV_per_atom": 0}, "notes_on_the_results": {"notes": ["By their coarse meshes of k-points, the list's energies can be several meV off.", "The polarisation is averaged over about 0.1 eV, and is negative since it favours the minority spin.", "The magnetic order is undecided, since the lowest states are too close to rank with confidence. One of them has opposed spins and no net moment, and the values are for another.", "This is the lowest state found from eight collinear starts. The list's distances and energies, per Pt, are from rougher runs with fewer k-points, on the structure relaxed from parallel spins. With the full k-points, and relaxed only where that promised a gain, the best other state lies 2.5 meV per Pt higher. The list leaves out further states, from +31 up.", "The ground state's Fermi level lies about 0.4 eV below a gap of about 2.1 eV, with 1 hole between them for every 12 atoms. It is a half-metal, with its gap in the majority spin.", "Spin–orbit coupling takes the ground state's density of states at the Fermi level from 0.38 to 0.49 per eV per atom."]}}